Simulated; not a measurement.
{"material": "amorphous Ga₃₅Sn₃₃Zn₃₂ oxide", "nominal_atomic_percent": {"Ga": 13.97, "O": 60.08, "Sn": 13.17, "Zn": 12.77}, "how_its_cells_were_made": "The learned potential PET-MAD-S 1.6 cooled 6 melts of about 100 atoms (starting temperature 3300 to 3700 K) at 73 to 240 K/ps, with its pressure corrected to DFT's, to 45% of their starting temperature, and then to 300 K in a few ps. VASP, in r²SCAN+rVV10 without spin, then relaxed each glass's atoms and volume at 0 K. Springs kept the hot anions from pairing. So fast a quench leaves more disorder than a real glass has, and the composition may really crystallise or unmix.", "cells": 6, "density": {"method": "The volume that VASP's r²SCAN+rVV10 gave after the learned potential's quench.", "known_error": "It was 4% from the measured density (root mean square) in 45 oxide glasses and dense films.", "g_per_cm3": 5.9}, "thermal_conductivity": {"method": "Calculated by the harmonic theory of Allen and Feldman, in r²SCAN+rVV10 without spin, by our plane-wave PAW DFT code. That relaxed each cell's atoms again at its volume, to 0.003 eV/Å, and found its force constants by perturbation theory, at 500 eV and Γ. They were interpolated to 4×4×4 wavevectors, with the long-ranged forces of the Born charges. A mode's diffusivity sums its couplings to the others by the heat flux, and we gave that sum's delta function a Gaussian's standard deviation of 1 to 1.1 meV, which is four spacings of the lower half of the modes. The modes have Bose–Einstein statistics, and the structure is frozen at every temperature. Anharmonicity, the long free paths of sound waves, any electrons' heat and a film's interfaces are left out.", "known_error": "It usually reads low, and it failed its check on films. For about 55 bulk oxide glasses at room temperature, it gave a median 0.8 of the measured value, and 0.65 to 1.1 for eight in ten. About a quarter of those were measured as diffusivities, which we multiplied by our own heat capacities. For 19 oxide and nitride films the median was 0.8 too, but that range was 0.5 to 1.6, and it predicted the changes between one laboratory's films no better than assuming none. In–Zn and In–Ga–Zn oxides read 0.45 to 0.75, and no oxide of Hf or Zr could be checked. Other temperatures are nearly unchecked, and the cold values can be much lower still, as Si₃N₄'s was at 100 K.", "numerical_tests": "In tests on three to fourteen oxide cells each, other k-points, a higher cutoff or HSE06 moved the value at 300 K by under 2%. Twice the atoms moved Al₂O₃'s by 2%, and SiO₂'s by −1 ± 8%. VASP's force constants, with our own sum, agreed within 3% in two cells.", "at_300_k_w_per_m_k": 0.808, "its_standard_error_over_the_cells": 0.01, "by_cell_at_300_k_w_per_m_k": {"1": 0.8, "2": 0.836, "3": 0.828, "4": 0.823, "5": 0.797, "6": 0.766}, "thermal_diffusivity_at_300_k_mm2_per_s": 0.312, "by_temperature_w_per_m_k": {"100 K": 0.446, "150 K": 0.592, "200 K": 0.692, "250 K": 0.76, "300 K": 0.808, "400 K": 0.867, "500 K": 0.9, "600 K": 0.919}}, "minimum_thermal_conductivity": {"method": "Cahill and Pohl's formula, for comparison, with the speeds of sound from Voigt's averages of VASP's r²SCAN+rVV10 elastic constants. For those a learned potential proposed how the ions follow a strain.", "known_error": "For about 75 oxides and nitrides, the value at 300 K was a median 1.0 times the measured one, and 0.7 to 1.6 for eight in ten. Such cells' Young's moduli average about a fifth under the measured ones, so the speeds are probably a tenth low.", "longitudinal_and_transverse_speeds_km_per_s": [5.19, 2.7], "at_300_k_w_per_m_k": 0.98, "at_high_temperature_w_per_m_k": 1.1}, "thermodynamics": {"method": "Our harmonic sums over the same r²SCAN+rVV10 modes of our DFT code, at constant volume.", "known_error": "They weren't checked against measurements. They leave out anharmonicity, expansion, the glass transition and the configurational entropy.", "heat_capacity_j_per_g_k": {"100 K": 0.191, "150 K": 0.28, "200 K": 0.349, "250 K": 0.401, "300 K": 0.439, "400 K": 0.488, "500 K": 0.515, "600 K": 0.532}, "vibrational_entropy_at_300_k_j_per_k_and_mole_of_atoms": 20.6, "zero_point_energy_mev_per_atom": 66.6}, "vibrations": {"method": "Our sums over the same harmonic r²SCAN+rVV10 modes and Allen–Feldman diffusivities of our DFT code, with the cells pooled. A participation ratio is 1 where all atoms share a mode's energy equally.", "known_error": "They weren't checked against measurements. In four cells of various glasses, VASP's wavenumbers agreed within about 5 cm⁻¹ (root mean square). So small a cell describes the lowest band poorly, and overstates a localised mode's participation ratio.", "columns": ["per cent of the modes", "their mean diffusivity in mm²/s", "per cent of the conductivity at 300 K", "their mean participation ratio at Γ", "per cent of the infrared intensity at Γ, by the Born charges of every cell"], "by_wavenumber_per_cm": {"0 to 50": [1.5, 0.892, 5.6, 0.11, 0.2], "50 to 100": [8.0, 0.468, 15.5, 0.28, 1.1], "100 to 150": [11.2, 0.406, 18.6, 0.32, 1.9], "150 to 200": [9.9, 0.376, 14.7, 0.39, 3.8], "200 to 250": [9.0, 0.332, 11.4, 0.4, 6.2], "250 to 300": [8.3, 0.264, 8.0, 0.4, 6.7], "300 to 350": [6.7, 0.213, 4.9, 0.35, 8.2], "350 to 400": [5.0, 0.184, 3.0, 0.25, 10.1], "400 to 450": [5.2, 0.207, 3.3, 0.22, 11.1], "450 to 500": [6.0, 0.231, 3.9, 0.24, 12.9], "500 to 550": [6.0, 0.238, 3.6, 0.25, 11.1], "550 to 600": [5.6, 0.225, 2.9, 0.23, 8.3], "600 to 650": [5.1, 0.183, 1.9, 0.2, 6.5], "650 to 700": [4.9, 0.171, 1.6, 0.17, 5.8], "700 to 750": [4.1, 0.13, 0.9, 0.12, 3.6], "750 to 800": [2.6, 0.062, 0.2, 0.06, 2.0], "800 to 850": [0.9, 0.027, 0.0, 0.03, 0.6], "850 to 900": [0.1, 0.001, 0.0, 0.02, 0.0]}}, "dielectric_response": {"method": "Perturbation theory in r²SCAN+rVV10 by our DFT code, on a shifted 2×2×2 mesh, with the ions' part from the harmonic modes at Γ. One soft mode can dominate that part in a cell, so these are medians over every cell.", "known_error": "These weren't themselves checked against measurements. In 356 oxide cells both constants were a median 2% above those of a method in VASP, whose static constant erred by about 25% against measured oxides. That one was 1.6 to 1.8 times too high for five of nine films with much La or Zr, and only 0.4 to 0.6 of the four highest measured constants, those of Nb₂O₅, SrTa₂O₆, LaLuO₃ and a bismuth borate.", "electronic_dielectric_constant": 4.0, "static_dielectric_constant": 13.8, "mean_born_charges_e": {"Ga": 2.97, "O": -2.03, "Sn": 3.95, "Zn": 2.19}}, "notes_on_the_results": {"remarks": ["1 of the 6 melts showed Bragg peaks at first, and ended amorphous only when cooled again, faster."]}, "run_times": ["r²SCAN+rVV10 relaxation, perturbation theory with a field and Allen–Feldman sums in our DFT code, 6 runs (98 to 103 atoms): 541 to 710 s each on 16 vCPUs (AMD EPYC)."]}